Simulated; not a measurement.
{"formula": "Ca2HfZrO6", "space_group": "P2_1/c", "property": "Seebeck coefficient against doping and temperature", "of": {"carriers": "electrons"}, "method": {"name": "Boltzmann equation at a constant relaxation time, on r²SCAN's bands with spin–orbit coupling", "program": "The DFT code and BoltzTraP2 26.3.1", "known_error": "In our only tests with gaps over 1 eV in r²SCAN, on three oxides and TiCoSb, whose gaps reach 2.2 eV, it fell short of all 14 measured coefficients, typically by a third."}, "notes": ["BoltzTraP2 interpolated the bands from 167 k-points that symmetry leaves distinct, and misses further points near the edges by about 2 meV.", "Each mass is that of one parabolic band with as many electrons and the same conductivity or Seebeck coefficient.", "The values without an axis are for grains of all orientations side by side. In so low a symmetry the axes are the conductivity's principal ones, which are found anew at each doping and temperature.", "While one sign of carrier conducts, the coefficient depends on how the relaxation time changes with energy, and not on its length. The second set of values has scattering in proportion to the density of states, which in doped crystals missed measurements by more, nearly always falling short, and sometimes had the wrong sign.", "Doping only moves the Fermi level in the static crystal's bands, which is crude at 10²¹ per cm³. Phonon drag and polarons are left out, and whether the crystal can be so doped or so heated isn't calculated.", "The remaining notes are on the crystal's structure and ground state.", "The gap in r²SCAN is typically 20 to 30% too narrow, by our tests."], "values": {"net_doping_per_cm3": [1e+18, 1e+19, 1e+20, 1e+21], "seebeck_coefficient_microvolt_per_K": {"300 K": [-497, -303, -145, -75], "600 K": [-643, -447, -265, -133], "900 K": [-729, -532, -339, -172]}, "seebeck_coefficient_with_scattering_by_density_of_states_microvolt_per_K": {"300 K": [-422, -230, -70, -20], "600 K": [-530, -334, -152, -54], "900 K": [-608, -410, -222, -89]}, "seebeck_coefficient_by_axis_microvolt_per_K": {"best conducting": {"300 K": [-502, -308, -145, -66], "600 K": [-635, -438, -254, -120], "900 K": [-714, -516, -324, -158]}, "second": {"300 K": [-489, -296, -141, -83], "600 K": [-646, -450, -271, -144], "900 K": [-740, -542, -350, -183]}, "third": {"300 K": [-498, -304, -149, -79], "600 K": [-652, -455, -274, -138], "900 K": [-738, -540, -348, -178]}}, "conductivity_over_relaxation_time_1e18_per_ohm_m_s": {"300 K": [0.028, 0.28, 2.6, 23], "600 K": [0.025, 0.25, 2.4, 22], "900 K": [0.023, 0.23, 2.3, 21]}, "conductivity_over_relaxation_time_by_axis_1e18_per_ohm_m_s": {"best conducting": {"300 K": [0.035, 0.35, 3.4, 27], "600 K": [0.031, 0.31, 3.0, 25], "900 K": [0.027, 0.27, 2.6, 23]}, "second": {"300 K": [0.027, 0.27, 2.4, 22], "600 K": [0.024, 0.24, 2.3, 22], "900 K": [0.023, 0.23, 2.2, 22]}, "third": {"300 K": [0.022, 0.21, 2.0, 20], "600 K": [0.02, 0.2, 2.0, 19], "900 K": [0.019, 0.19, 1.9, 18]}}, "fermi_level_above_the_conduction_band_bottom_eV": {"300 K": [-0.08, -0.02, 0.07, 0.23], "600 K": [-0.23, -0.11, 0.02, 0.2], "900 K": [-0.42, -0.24, -0.06, 0.17]}, "conductivity_mass_in_electron_masses": {"300 K": [1.0, 1.0, 1.1, 1.2], "600 K": [1.1, 1.1, 1.2, 1.3], "900 K": [1.2, 1.2, 1.2, 1.3]}, "seebeck_mass_in_electron_masses": {"300 K": [1.0, 1.0, 1.3, 2.6], "600 K": [1.6, 1.6, 1.8, 2.6], "900 K": [2.1, 2.1, 2.2, 2.5]}, "highest_power_factor_over_relaxation_time_1e10_W_per_m_K2_s": {"300 K": 13, "600 K": 39, "900 K": 63}, "doping_at_that_power_factor_per_cm3": {"300 K": 1e+21, "600 K": 1e+21, "900 K": 1e+21}, "seebeck_coefficient_at_that_power_factor_microvolt_per_K": {"300 K": -75, "600 K": -133, "900 K": -172}, "with_a_coefficient_of_at_least_100_microvolt_per_K": {"highest_power_factor_over_relaxation_time_1e10_W_per_m_K2_s": {"300 K": 8.6}, "doping_at_that_power_factor_per_cm3": {"300 K": 4e+20}, "seebeck_coefficient_at_that_power_factor_microvolt_per_K": {"300 K": -100}}, "gap_of_these_bands_eV": 4.74}, "structure": {"cell": {"a": 5.567, "b": 5.753, "c": 9.737, "beta": 124.85}, "sites": [["Ca", "4e", 0.2367, 0.051, 0.7501], ["Hf", "2a", 0, 0, 0], ["Zr", "2d", 0.5, 0, 0.5], ["O", "4e", 0.1407, 0.2016, 0.4436], ["O", "4e", 0.2449, 0.6998, 0.444], ["O", "4e", 0.3549, 0.0401, 0.2489]], "relaxed_in": "r²SCAN", "starting_structure": "a calculated one from the Alexandria database"}, "ground_state": {"method": "r²SCAN", "program": "dft", "energy_above_hull_meV_per_atom": 0, "magnetic_order": "none"}, "notes_on_the_results": {"notes": ["The bands have a gap of 4.74 eV, against a gap of 4.77 eV without spin–orbit coupling.", "Within 0.3 eV of their bottom, the conduction bands have minima at Γ (one valley), at Γ (one valley, 0.12 eV higher), at Γ (one valley, 0.23 eV higher) and at the zone-boundary point k = (0.5, 0.5, −0.5) (one valley, 0.28 eV higher). Here k is in the reciprocal axes of the conventional cell. Valleys with a barrier of under 15 meV between them count as one.", "The highest power factor is sought among the dopings of 10¹⁷ to 10²¹ per cm³ that give the coefficient the carriers' own sign, and leave the Fermi level within 0.5 eV of the gap. At 300, 600 and 900 K it is still rising at one of those limits. At 300 K its coefficient is under 100 μV/K in size, so the carriers' own conduction of heat would leave a poor thermoelectric."]}, "run_times": {"this_property": ["r²SCAN+SOC single point with band energies, 3 runs (20 atoms, 36 k-points): from 30 s (bands at 19 k-points) to 57 s (bands at 48 k-points) on 16 vCPUs, summing to 2.2 min.", "BoltzTraP2, band interpolation and Boltzmann transport (20 atoms, 22 bands, 167 irreducible k-points): 9 s on 4 vCPUs (AMD EPYC).", "BoltzTraP2, band interpolation and search for valleys (20 atoms, 22 bands, 167 irreducible k-points): 4 s on 4 vCPUs (AMD EPYC).", "Together these used 36 vCPU-minutes."]}}